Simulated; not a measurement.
{"material": "amorphous La₀.₈Sc₀.₂O₁.₅ on 4H-SiC", "family": "amorphous insulators on GaN and silicon carbide", "design": {"channel": "4H-SiC", "host": "La", "guest": "Sc", "share": 0.2, "nitrogen": 0}, "what": "one periodic stack of amorphous La₀.₈Sc₀.₂O₁.₅ and 4H-SiC(0001), with two interfaces", "formula": "La27Sc7C120H24O63Si120", "method": "Quenched from the melt with the learned potential PET-MAD, and partly relaxed in r²SCAN with the channel's inner planes held. The barriers use this stack's line-up, HSE06 edges for the channel, and dielectric-dependent PBE0 edges for the vibrating glass. The channel is two mirrored halves, whose backs are capped with hydrogen and face each other across a gap.", "check_against_measurements": {"summary": "Barriers for holes were compared with 18 photoemission values from three groups, mostly of simple oxides on GaN. A change of insulator within one group's values was 0.63 eV off, against 1.03 eV for predicting no change, but among the metal oxides alone it was hardly better than predicting no change. Barriers for electrons failed the same check (1.6 eV off, no better than no change), and oxynitrides, the interface's own dipole and the other properties are unchecked.", "properties": {"barrier for holes": {"bar": "missed, with an error in a change of 0.63 eV, where 0.5 was allowed and predicting no change gives 1.03", "least_change_taken_as_resolved": "0.65 eV"}}, "failed": {"barrier for electrons": "an error in a change of 1.63 eV, against a bar of 0.50 and 1.60 for predicting no change"}}, "caveats": ["The hybrid's gaps of these glasses can miss those of real films by about 2 eV either way. Silica's is 9.9 eV against a measured 8.9 (Afanas'ev and Stesmans, 2000), and MgO's barriers on GaN are 2.3 eV for holes and 0.1 for electrons, against a measured 1.2 and 2.8 (Supardan and colleagues, 2019)."], "caution": "Some of these results are doubtful; see the notes after them.", "quench_ps": 14.1, "barriers_ev": {"electrons": 0.958, "holes": 1.229}, "r2scan_gap_at_one_k_point_ev": 1.758, "largest_force_left_ev_angstrom": 0.367, "structure_from_learned_potential": {"lattice_angstrom": [[9.228, 5.328, 0.0], [-9.228, 5.328, 0.0], [0.0, 0.0, 45.636]], "sites_fractional": [["Si", 0.9988, 0.5021, 0.6021], ["Si", 0.1674, 0.8354, 0.6021], ["Si", 0.0042, 0.0068, 0.5996], ["Si", 0.1676, 0.337, 0.6012], ["Si", 0.3357, 0.6695, 0.6013], ["Si", 0.3336, 0.1669, 0.6011], ["Si", 0.5004, 0.4998, 0.6012], ["Si", 0.6697, 0.8374, 0.601], ["Si", 0.5002, 1.0, 0.6002], ["Si", 0.67, 0.334, 0.6025], ["Si", 0.8335, 0.6678, 0.6018], ["Si", 0.8381, 0.1688, 0.5952], ["C", 0.1672, 0.6683, 0.5878], ["C", 0.334, 0.0007, 0.587], ["C", 0.1707, 0.1717, 0.5864], ["C", 0.3351, 0.5023, 0.587], ["C", 0.5023, 0.8356, 0.5868], ["C", 0.5023, 0.3334, 0.588], ["C", 0.667, 0.6683, 0.5874], ["C", 0.8349, 0.9998, 0.5854], ["C", 0.6669, 0.1673, 0.5865], ["C", 0.8329, 0.5008, 0.5874], ["C", 0.0011, 0.8354, 0.5875], ["C", 0.0033, 0.3387, 0.5862], ["Si", 0.1665, 0.6669, 0.5461], ["Si", 0.333, 0.9998, 0.5456], ["Si", 0.1678, 0.1678, 0.5454], ["Si", 0.3336, 0.5004, 0.5457], ["Si", 0.5001, 0.8333, 0.5455], ["Si", 0.5006, 0.3335, 0.546], ["Si", 0.6666, 0.6668, 0.5459], ["Si", 0.8333, 0.9995, 0.5445], ["Si", 0.6666, 0.167, 0.545], ["Si", 0.8331, 0.5002, 0.5459], ["Si", 0.0002, 0.8333, 0.5459], ["Si", 0.0007, 0.3346, 0.545], ["C", 0.1667, 0.5, 0.5316], ["C", 0.3333, 0.8333, 0.5316], ["C", 0.1667, 1.0, 0.5316], ["C", 0.3333, 0.3333, 0.5316], ["C", 0.5, 0.6667, 0.5316], ["C", 0.5, 0.1667, 0.5316], ["C", 0.6667, 0.5, 0.5316], ["C", 0.8333, 0.8333, 0.5316], ["C", 0.6667, 1.0, 0.5316], ["C", 0.8333, 0.3333, 0.5316], ["C", 0.0, 0.6667, 0.5316], ["C", 0.0, 0.1667, 0.5316], ["Si", 0.1667, 0.5, 0.4901], ["Si", 0.3333, 0.8333, 0.4901], ["Si", 0.1667, 1.0, 0.4901], ["Si", 0.3333, 0.3333, 0.4901], ["Si", 0.5, 0.6667, 0.4901], ["Si", 0.5, 0.1667, 0.4901], ["Si", 0.6667, 0.5, 0.4901], ["Si", 0.8333, 0.8333, 0.4901], ["Si", 0.6667, 1.0, 0.4901], ["Si", 0.8333, 0.3333, 0.4901], ["Si", 0.0, 0.6667, 0.4901], ["Si", 0.0, 0.1667, 0.4901], ["C", 0.1667, 0.6667, 0.4763], ["C", 0.3333, 0.0, 0.4763], ["C", 0.1667, 0.1667, 0.4763], ["C", 0.3333, 0.5, 0.4763], ["C", 0.5, 0.8333, 0.4763], ["C", 0.5, 0.3333, 0.4763], ["C", 0.6667, 0.6667, 0.4763], ["C", 0.8333, 0.0, 0.4763], ["C", 0.6667, 0.1667, 0.4763], ["C", 0.8333, 0.5, 0.4763], ["C", 0.0, 0.8333, 0.4763], ["C", 0.0, 0.3333, 0.4763], ["Si", 0.1667, 0.6667, 0.435], ["Si", 0.3333, 0.0, 0.435], ["Si", 0.1667, 0.1667, 0.435], ["Si", 0.3333, 0.5, 0.435], ["Si", 0.5, 0.8333, 0.435], ["Si", 0.5, 0.3333, 0.435], ["Si", 0.6667, 0.6667, 0.435], ["Si", 0.8333, 0.0, 0.435], ["Si", 0.6667, 0.1667, 0.435], ["Si", 0.8333, 0.5, 0.435], ["Si", 0.0, 0.8333, 0.435], ["Si", 0.0, 0.3333, 0.435], ["C", 1.0, 0.5, 0.4213], ["C", 0.1667, 0.8333, 0.4213], ["C", 0.0, 0.0, 0.4213], ["C", 0.1667, 0.3333, 0.4213], ["C", 0.3333, 0.6667, 0.4213], ["C", 0.3333, 0.1667, 0.4213], ["C", 0.5, 0.5, 0.4213], ["C", 0.6667, 0.8333, 0.4213], ["C", 0.5, 1.0, 0.4213], ["C", 0.6667, 0.3333, 0.4213], ["C", 0.8333, 0.6667, 0.4213], ["C", 0.8333, 0.1667, 0.4213], ["Si", 1.0, 0.5, 0.3798], ["Si", 0.1667, 0.8333, 0.3798], ["Si", 0.0, 0.0, 0.3798], ["Si", 0.1667, 0.3333, 0.3798], ["Si", 0.3333, 0.6667, 0.3798], ["Si", 0.3333, 0.1667, 0.3798], ["Si", 0.5, 0.5, 0.3798], ["Si", 0.6667, 0.8333, 0.3798], ["Si", 0.5, 1.0, 0.3798], ["Si", 0.6667, 0.3333, 0.3798], ["Si", 0.8333, 0.6667, 0.3798], ["Si", 0.8333, 0.1667, 0.3798], ["C", 0.1667, 0.6667, 0.366], ["C", 0.3333, 0.0, 0.366], ["C", 0.1667, 0.1667, 0.366], ["C", 0.3333, 0.5, 0.366], ["C", 0.5, 0.8333, 0.366], ["C", 0.5, 0.3333, 0.366], ["C", 0.6667, 0.6667, 0.366], ["C", 0.8333, 0.0, 0.366], ["C", 0.6667, 0.1667, 0.366], ["C", 0.8333, 0.5, 0.366], ["C", 0.0, 0.8333, 0.366], ["C", 0.0, 0.3333, 0.366], ["H", 0.1667, 0.6667, 0.3425], ["H", 0.3333, 0.0, 0.3425], ["H", 0.1667, 0.1667, 0.3425], ["H", 0.3333, 0.5, 0.3425], ["H", 0.5, 0.8333, 0.3425], ["H", 0.5, 0.3333, 0.3425], ["H", 0.6667, 0.6667, 0.3425], ["H", 0.8333, 0.0, 0.3425], ["H", 0.6667, 0.1667, 0.3425], ["H", 0.8333, 0.5, 0.3425], ["H", 0.0, 0.8333, 0.3425], ["H", 0.0, 0.3333, 0.3425], ["Si", 0.001, 0.5006, 0.9982], ["Si", 0.171, 0.8375, 0.9981], ["Si", 0.0018, 0.0006, 0.9993], ["Si", 0.1658, 0.3313, 0.9983], ["Si", 0.3329, 0.6685, 0.9991], ["Si", 0.3389, 0.1704, 0.0001], ["Si", 0.5032, 0.5015, 0.9998], ["Si", 0.6659, 0.8328, 0.9994], ["Si", 0.5003, 0.0035, 0.0065], ["Si", 0.669, 0.332, 0.9995], ["Si", 0.8347, 0.668, 0.9971], ["Si", 0.8308, 0.1618, 0.0004], ["C", 0.1674, 0.6686, 0.0127], ["C", 0.3318, 0.0016, 0.0149], ["C", 0.1687, 0.1678, 0.0132], ["C", 0.3331, 0.5005, 0.0125], ["C", 0.4999, 0.8328, 0.0142], ["C", 0.504, 0.3357, 0.0139], ["C", 0.6691, 0.6684, 0.0131], ["C", 0.8335, 0.9973, 0.0138], ["C", 0.6696, 0.169, 0.0153], ["C", 0.8348, 0.5016, 0.0125], ["C", 0.0019, 0.8333, 0.0123], ["C", 0.9998, 0.3323, 0.0127], ["Si", 0.1663, 0.6668, 0.0545], ["Si", 0.3325, 0.0, 0.0559], ["Si", 0.1669, 0.1671, 0.0548], ["Si", 0.3328, 0.4998, 0.0545], ["Si", 0.4999, 0.8328, 0.0557], ["Si", 0.5009, 0.3341, 0.0551], ["Si", 0.6677, 0.6671, 0.0547], ["Si", 0.8336, 0.9992, 0.0551], ["Si", 0.6674, 0.1675, 0.0562], ["Si", 0.8337, 0.5008, 0.0543], ["Si", 0.0, 0.8328, 0.0543], ["Si", 0.0003, 0.3334, 0.0545], ["C", 0.1667, 0.5, 0.0688], ["C", 0.3333, 0.8333, 0.0688], ["C", 0.1667, 1.0, 0.0688], ["C", 0.3333, 0.3333, 0.0688], ["C", 0.5, 0.6667, 0.0688], ["C", 0.5, 0.1667, 0.0688], ["C", 0.6667, 0.5, 0.0688], ["C", 0.8333, 0.8333, 0.0688], ["C", 0.6667, 1.0, 0.0688], ["C", 0.8333, 0.3333, 0.0688], ["C", 0.0, 0.6667, 0.0688], ["C", 0.0, 0.1667, 0.0688], ["Si", 0.1667, 0.5, 0.1103], ["Si", 0.3333, 0.8333, 0.1103], ["Si", 0.1667, 1.0, 0.1103], ["Si", 0.3333, 0.3333, 0.1103], ["Si", 0.5, 0.6667, 0.1103], ["Si", 0.5, 0.1667, 0.1103], ["Si", 0.6667, 0.5, 0.1103], ["Si", 0.8333, 0.8333, 0.1103], ["Si", 0.6667, 1.0, 0.1103], ["Si", 0.8333, 0.3333, 0.1103], ["Si", 0.0, 0.6667, 0.1103], ["Si", 0.0, 0.1667, 0.1103], ["C", 0.1667, 0.6667, 0.1242], ["C", 0.3333, 0.0, 0.1242], ["C", 0.1667, 0.1667, 0.1242], ["C", 0.3333, 0.5, 0.1242], ["C", 0.5, 0.8333, 0.1242], ["C", 0.5, 0.3333, 0.1242], ["C", 0.6667, 0.6667, 0.1242], ["C", 0.8333, 0.0, 0.1242], ["C", 0.6667, 0.1667, 0.1242], ["C", 0.8333, 0.5, 0.1242], ["C", 0.0, 0.8333, 0.1242], ["C", 0.0, 0.3333, 0.1242], ["Si", 0.1667, 0.6667, 0.1655], ["Si", 0.3333, 0.0, 0.1655], ["Si", 0.1667, 0.1667, 0.1655], ["Si", 0.3333, 0.5, 0.1655], ["Si", 0.5, 0.8333, 0.1655], ["Si", 0.5, 0.3333, 0.1655], ["Si", 0.6667, 0.6667, 0.1655], ["Si", 0.8333, 0.0, 0.1655], ["Si", 0.6667, 0.1667, 0.1655], ["Si", 0.8333, 0.5, 0.1655], ["Si", 0.0, 0.8333, 0.1655], ["Si", 0.0, 0.3333, 0.1655], ["C", 1.0, 0.5, 0.1792], ["C", 0.1667, 0.8333, 0.1792], ["C", 0.0, 0.0, 0.1792], ["C", 0.1667, 0.3333, 0.1792], ["C", 0.3333, 0.6667, 0.1792], ["C", 0.3333, 0.1667, 0.1792], ["C", 0.5, 0.5, 0.1792], ["C", 0.6667, 0.8333, 0.1792], ["C", 0.5, 1.0, 0.1792], ["C", 0.6667, 0.3333, 0.1792], ["C", 0.8333, 0.6667, 0.1792], ["C", 0.8333, 0.1667, 0.1792], ["Si", 1.0, 0.5, 0.2207], ["Si", 0.1667, 0.8333, 0.2207], ["Si", 0.0, 0.0, 0.2207], ["Si", 0.1667, 0.3333, 0.2207], ["Si", 0.3333, 0.6667, 0.2207], ["Si", 0.3333, 0.1667, 0.2207], ["Si", 0.5, 0.5, 0.2207], ["Si", 0.6667, 0.8333, 0.2207], ["Si", 0.5, 1.0, 0.2207], ["Si", 0.6667, 0.3333, 0.2207], ["Si", 0.8333, 0.6667, 0.2207], ["Si", 0.8333, 0.1667, 0.2207], ["C", 0.1667, 0.6667, 0.2345], ["C", 0.3333, 0.0, 0.2345], ["C", 0.1667, 0.1667, 0.2345], ["C", 0.3333, 0.5, 0.2345], ["C", 0.5, 0.8333, 0.2345], ["C", 0.5, 0.3333, 0.2345], ["C", 0.6667, 0.6667, 0.2345], ["C", 0.8333, 0.0, 0.2345], ["C", 0.6667, 0.1667, 0.2345], ["C", 0.8333, 0.5, 0.2345], ["C", 0.0, 0.8333, 0.2345], ["C", 0.0, 0.3333, 0.2345], ["H", 0.1667, 0.6667, 0.258], ["H", 0.3333, 0.0, 0.258], ["H", 0.1667, 0.1667, 0.258], ["H", 0.3333, 0.5, 0.258], ["H", 0.5, 0.8333, 0.258], ["H", 0.5, 0.3333, 0.258], ["H", 0.6667, 0.6667, 0.258], ["H", 0.8333, 0.0, 0.258], ["H", 0.6667, 0.1667, 0.258], ["H", 0.8333, 0.5, 0.258], ["H", 0.0, 0.8333, 0.258], ["H", 0.0, 0.3333, 0.258], ["La", 0.7476, 0.5593, 0.7812], ["O", 0.8088, 0.1423, 0.9655], ["O", 0.3302, 0.3385, 0.7319], ["O", 0.8443, 0.314, 0.6922], ["O", 0.4454, 0.1536, 0.6987], ["O", 0.4472, 0.4729, 0.8349], ["O", 0.6753, 0.6973, 0.6886], ["Sc", 0.685, 0.8154, 0.7229], ["O", 0.0032, 0.0036, 0.9636], ["O", 0.7668, 0.5816, 0.8398], ["La", 0.336, 0.5003, 0.9313], ["La", 0.5786, 0.9871, 0.865], ["La", 0.487, 0.9686, 0.7269], ["O", 0.4967, 0.7572, 0.845], ["O", 0.6694, 0.7294, 0.799], ["O", 0.9955, 0.6905, 0.775], ["O", 0.1926, 0.855, 0.9625], ["Sc", 0.3253, 0.5264, 0.7318], ["O", 0.2211, 0.6825, 0.8115], ["La", 0.2673, 0.2866, 0.6727], ["O", 0.7865, 0.0753, 0.8323], ["La", 0.7481, 0.1448, 0.6582], ["O", 0.8481, 0.4566, 0.9053], ["O", 0.3185, 0.8979, 0.7618], ["O", 0.3642, 0.8416, 0.9018], ["La", 0.772, 0.4955, 0.6798], ["La", 0.4561, 0.7687, 0.7917], ["O", 0.8656, 0.8655, 0.7434], ["La", 0.6324, 0.1615, 0.7989], ["O", 0.5078, 0.5028, 0.9641], ["La", 0.8733, 0.972, 0.7906], ["La", 0.0924, 0.8579, 0.7387], ["O", 0.7208, 0.7223, 0.8858], ["O", 0.16, 0.3407, 0.6364], ["O", 0.3507, 0.1679, 0.9651], ["O", 0.6489, 0.8329, 0.9637], ["O", 0.8241, 0.3986, 0.7987], ["Sc", 0.9188, 0.7623, 0.867], ["O", 0.8317, 0.6677, 0.6373], ["La", 0.2474, 0.62, 0.8589], ["O", 0.0168, 0.1458, 0.9046], ["O", 0.4323, 0.9778, 0.8228], ["La", 0.9264, 0.2971, 0.9286], ["O", 0.0608, 0.6857, 0.8638], ["La", 0.0676, 0.4882, 0.7826], ["La", 0.0918, 0.6888, 0.9231], ["O", 0.0581, 0.1139, 0.6962], ["O", 0.4822, 0.7395, 0.7369], ["O", 0.1524, 0.503, 0.9059], ["Sc", 0.3488, 0.0013, 0.6615], ["O", 0.3289, 0.1577, 0.6371], ["O", 0.9593, 0.9092, 0.8368], ["O", 0.6756, 0.8485, 0.6368], ["O", 0.6297, 0.2336, 0.8529], ["La", 0.0176, 0.1575, 0.8541], ["O", 0.022, 0.8654, 0.9059], ["O", 0.4959, 0.4963, 0.6373], ["O", 0.6705, 0.3173, 0.9641], ["O", 0.7192, 0.9942, 0.701], ["O", 0.3101, 0.8505, 0.6922], ["O", 0.407, 0.3417, 0.9066], ["O", 0.6797, 0.3207, 0.638], ["La", 0.9151, 0.8687, 0.6705], ["O", 0.3482, 0.6781, 0.6368], ["O", 0.0054, 0.5014, 0.9626], ["O", 0.3085, 0.5186, 0.7769], ["O", 0.0232, 0.2311, 0.7751], ["La", 0.8205, 0.8948, 0.9256], ["O", 0.1642, 0.3276, 0.9619], ["Sc", 0.6215, 0.6617, 0.8422], ["La", 0.6627, 0.4648, 0.9305], ["O", 0.9934, 0.4985, 0.6374], ["O", 0.3433, 0.5378, 0.6866], ["La", 0.1889, 0.8936, 0.8122], ["La", 0.2711, 0.2821, 0.7881], ["Sc", 0.5135, 0.6631, 0.6599], ["O", 0.1285, 0.0222, 0.7783], ["O", 0.0023, 0.0258, 0.6344], ["La", 0.4488, 0.2943, 0.8588], ["O", 0.668, 0.0058, 0.7673], ["O", 0.1767, 0.8446, 0.638], ["O", 0.343, 0.6835, 0.9631], ["O", 0.9831, 0.7027, 0.6946], ["La", 0.1907, 0.0961, 0.929], ["La", 0.9511, 0.2075, 0.7251], ["La", 0.1568, 0.6129, 0.675], ["O", 0.8295, 0.6674, 0.961], ["La", 0.8646, 0.433, 0.8525], ["O", 0.5051, 0.2781, 0.7764], ["La", 0.5038, 0.9325, 0.9431], ["Sc", 0.4923, 0.2996, 0.7328], ["O", 0.2342, 0.1635, 0.8361], ["O", 0.6785, 0.4732, 0.7296], ["O", 0.1179, 0.4728, 0.7283], ["O", 0.0655, 0.3934, 0.8401], ["O", 0.5069, 0.0092, 0.6365], ["O", 0.6965, 0.0267, 0.9105]]}, "structure_after_r2scan": {"lattice_angstrom": [[9.228, 5.328, 0.0], [-9.228, 5.328, 0.0], [0.0, 0.0, 45.636]], "sites_fractional": [["Si", 0.9948, 0.5011, 0.6019], ["Si", 0.1654, 0.8338, 0.602], ["Si", 0.0033, 0.0057, 0.6002], ["Si", 0.1652, 0.335, 0.601], ["Si", 0.3322, 0.6676, 0.6009], ["Si", 0.3314, 0.1663, 0.6012], ["Si", 0.4975, 0.4979, 0.6014], ["Si", 0.6643, 0.8331, 0.6011], ["Si", 0.4974, 0.9973, 0.6004], ["Si", 0.6678, 0.3345, 0.6022], ["Si", 0.8309, 0.6671, 0.6018], ["Si", 0.8348, 0.1674, 0.5896], ["C", 0.1641, 0.6662, 0.5877], ["C", 0.3326, 0.0001, 0.5872], ["C", 0.1683, 0.1702, 0.5864], ["C", 0.3323, 0.5005, 0.587], ["C", 0.4993, 0.8338, 0.5867], ["C", 0.5001, 0.3324, 0.5879], ["C", 0.6644, 0.6666, 0.5874], ["C", 0.8323, 0.9984, 0.5859], ["C", 0.6651, 0.166, 0.5866], ["C", 0.8308, 0.5006, 0.5871], ["C", 0.9993, 0.8349, 0.5877], ["C", 0.0, 0.3368, 0.5861], ["Si", 0.1659, 0.6669, 0.5461], ["Si", 0.3325, 0.9993, 0.5458], ["Si", 0.168, 0.1675, 0.5455], ["Si", 0.3336, 0.5, 0.5458], ["Si", 0.4992, 0.8326, 0.5455], ["Si", 0.5002, 0.3338, 0.5461], ["Si", 0.6656, 0.6661, 0.546], ["Si", 0.8328, 0.9983, 0.5441], ["Si", 0.6654, 0.1666, 0.5443], ["Si", 0.8327, 0.5008, 0.5459], ["Si", 0.0004, 0.8334, 0.5461], ["Si", 0.0012, 0.3352, 0.5443], ["C", 0.1667, 0.5, 0.5316], ["C", 0.3333, 0.8333, 0.5316], ["C", 0.1667, 1.0, 0.5316], ["C", 0.3333, 0.3333, 0.5316], ["C", 0.5, 0.6667, 0.5316], ["C", 0.5, 0.1667, 0.5316], ["C", 0.6667, 0.5, 0.5316], ["C", 0.8333, 0.8333, 0.5316], ["C", 0.6667, 1.0, 0.5316], ["C", 0.8333, 0.3333, 0.5316], ["C", 0.0, 0.6667, 0.5316], ["C", 0.0, 0.1667, 0.5316], ["Si", 0.1667, 0.5, 0.4901], ["Si", 0.3333, 0.8333, 0.4901], ["Si", 0.1667, 1.0, 0.4901], ["Si", 0.3333, 0.3333, 0.4901], ["Si", 0.5, 0.6667, 0.4901], ["Si", 0.5, 0.1667, 0.4901], ["Si", 0.6667, 0.5, 0.4901], ["Si", 0.8333, 0.8333, 0.4901], ["Si", 0.6667, 1.0, 0.4901], ["Si", 0.8333, 0.3333, 0.4901], ["Si", 0.0, 0.6667, 0.4901], ["Si", 0.0, 0.1667, 0.4901], ["C", 0.1667, 0.6667, 0.4763], ["C", 0.3333, 0.0, 0.4763], ["C", 0.1667, 0.1667, 0.4763], ["C", 0.3333, 0.5, 0.4763], ["C", 0.5, 0.8333, 0.4763], ["C", 0.5, 0.3333, 0.4763], ["C", 0.6667, 0.6667, 0.4763], ["C", 0.8333, 0.0, 0.4763], ["C", 0.6667, 0.1667, 0.4763], ["C", 0.8333, 0.5, 0.4763], ["C", 0.0, 0.8333, 0.4763], ["C", 0.0, 0.3333, 0.4763], ["Si", 0.1667, 0.6667, 0.435], ["Si", 0.3333, 0.0, 0.435], ["Si", 0.1667, 0.1667, 0.435], ["Si", 0.3333, 0.5, 0.435], ["Si", 0.5, 0.8333, 0.435], ["Si", 0.5, 0.3333, 0.435], ["Si", 0.6667, 0.6667, 0.435], ["Si", 0.8333, 0.0, 0.435], ["Si", 0.6667, 0.1667, 0.435], ["Si", 0.8333, 0.5, 0.435], ["Si", 0.0, 0.8333, 0.435], ["Si", 0.0, 0.3333, 0.435], ["C", 1.0, 0.5, 0.4213], ["C", 0.1667, 0.8333, 0.4213], ["C", 0.0, 0.0, 0.4213], ["C", 0.1667, 0.3333, 0.4213], ["C", 0.3333, 0.6667, 0.4213], ["C", 0.3333, 0.1667, 0.4213], ["C", 0.5, 0.5, 0.4213], ["C", 0.6667, 0.8333, 0.4213], ["C", 0.5, 1.0, 0.4213], ["C", 0.6667, 0.3333, 0.4213], ["C", 0.8333, 0.6667, 0.4213], ["C", 0.8333, 0.1667, 0.4213], ["Si", 1.0, 0.5, 0.3798], ["Si", 0.1667, 0.8333, 0.3798], ["Si", 0.0, 0.0, 0.3798], ["Si", 0.1667, 0.3333, 0.3798], ["Si", 0.3333, 0.6667, 0.3798], ["Si", 0.3333, 0.1667, 0.3798], ["Si", 0.5, 0.5, 0.3798], ["Si", 0.6667, 0.8333, 0.3798], ["Si", 0.5, 1.0, 0.3798], ["Si", 0.6667, 0.3333, 0.3798], ["Si", 0.8333, 0.6667, 0.3798], ["Si", 0.8333, 0.1667, 0.3798], ["C", 0.1667, 0.6667, 0.366], ["C", 0.3333, 0.0, 0.366], ["C", 0.1667, 0.1667, 0.366], ["C", 0.3333, 0.5, 0.366], ["C", 0.5, 0.8333, 0.366], ["C", 0.5, 0.3333, 0.366], ["C", 0.6667, 0.6667, 0.366], ["C", 0.8333, 0.0, 0.366], ["C", 0.6667, 0.1667, 0.366], ["C", 0.8333, 0.5, 0.366], ["C", 0.0, 0.8333, 0.366], ["C", 0.0, 0.3333, 0.366], ["H", 0.1667, 0.6667, 0.3425], ["H", 0.3333, 0.0, 0.3425], ["H", 0.1667, 0.1667, 0.3425], ["H", 0.3333, 0.5, 0.3425], ["H", 0.5, 0.8333, 0.3425], ["H", 0.5, 0.3333, 0.3425], ["H", 0.6667, 0.6667, 0.3425], ["H", 0.8333, 0.0, 0.3425], ["H", 0.6667, 0.1667, 0.3425], ["H", 0.8333, 0.5, 0.3425], ["H", 0.0, 0.8333, 0.3425], ["H", 0.0, 0.3333, 0.3425], ["Si", 0.9995, 0.4983, 0.9987], ["Si", 0.1692, 0.8326, 0.9986], ["Si", 0.0011, 0.998, 0.9995], ["Si", 0.1661, 0.3299, 0.998], ["Si", 0.3294, 0.6635, 0.9991], ["Si", 0.3393, 0.1682, 0.9996], ["Si", 0.5006, 0.5005, 0.9994], ["Si", 0.6654, 0.8325, 0.9994], ["Si", 0.5013, 0.0007, 0.0112], ["Si", 0.6687, 0.3306, 0.9997], ["Si", 0.8333, 0.6647, 0.9973], ["Si", 0.8345, 0.1602, 0.0005], ["C", 0.1659, 0.6655, 0.0132], ["C", 0.3329, 0.9993, 0.0147], ["C", 0.1693, 0.1658, 0.0129], ["C", 0.3321, 0.4985, 0.0129], ["C", 0.4979, 0.8306, 0.0142], ["C", 0.5032, 0.3344, 0.0135], ["C", 0.6676, 0.667, 0.0128], ["C", 0.8336, 0.9954, 0.0142], ["C", 0.6701, 0.1664, 0.015], ["C", 0.8336, 0.499, 0.013], ["C", 0.0013, 0.8309, 0.0124], ["C", 0.0004, 0.3312, 0.0129], ["Si", 0.1656, 0.6658, 0.0545], ["Si", 0.3318, 0.9997, 0.0564], ["Si", 0.1672, 0.1673, 0.0544], ["Si", 0.3321, 0.4991, 0.0544], ["Si", 0.4994, 0.8316, 0.0562], ["Si", 0.5007, 0.3345, 0.0547], ["Si", 0.6678, 0.667, 0.0543], ["Si", 0.834, 0.9987, 0.055], ["Si", 0.6684, 0.1681, 0.0565], ["Si", 0.8333, 0.5006, 0.0544], ["Si", 0.9996, 0.8318, 0.0541], ["Si", 0.0008, 0.3331, 0.0544], ["C", 0.1667, 0.5, 0.0688], ["C", 0.3333, 0.8333, 0.0688], ["C", 0.1667, 1.0, 0.0688], ["C", 0.3333, 0.3333, 0.0688], ["C", 0.5, 0.6667, 0.0688], ["C", 0.5, 0.1667, 0.0688], ["C", 0.6667, 0.5, 0.0688], ["C", 0.8333, 0.8333, 0.0688], ["C", 0.6667, 1.0, 0.0688], ["C", 0.8333, 0.3333, 0.0688], ["C", 0.0, 0.6667, 0.0688], ["C", 0.0, 0.1667, 0.0688], ["Si", 0.1667, 0.5, 0.1103], ["Si", 0.3333, 0.8333, 0.1103], ["Si", 0.1667, 1.0, 0.1103], ["Si", 0.3333, 0.3333, 0.1103], ["Si", 0.5, 0.6667, 0.1103], ["Si", 0.5, 0.1667, 0.1103], ["Si", 0.6667, 0.5, 0.1103], ["Si", 0.8333, 0.8333, 0.1103], ["Si", 0.6667, 1.0, 0.1103], ["Si", 0.8333, 0.3333, 0.1103], ["Si", 0.0, 0.6667, 0.1103], ["Si", 0.0, 0.1667, 0.1103], ["C", 0.1667, 0.6667, 0.1242], ["C", 0.3333, 0.0, 0.1242], ["C", 0.1667, 0.1667, 0.1242], ["C", 0.3333, 0.5, 0.1242], ["C", 0.5, 0.8333, 0.1242], ["C", 0.5, 0.3333, 0.1242], ["C", 0.6667, 0.6667, 0.1242], ["C", 0.8333, 0.0, 0.1242], ["C", 0.6667, 0.1667, 0.1242], ["C", 0.8333, 0.5, 0.1242], ["C", 0.0, 0.8333, 0.1242], ["C", 0.0, 0.3333, 0.1242], ["Si", 0.1667, 0.6667, 0.1655], ["Si", 0.3333, 0.0, 0.1655], ["Si", 0.1667, 0.1667, 0.1655], ["Si", 0.3333, 0.5, 0.1655], ["Si", 0.5, 0.8333, 0.1655], ["Si", 0.5, 0.3333, 0.1655], ["Si", 0.6667, 0.6667, 0.1655], ["Si", 0.8333, 0.0, 0.1655], ["Si", 0.6667, 0.1667, 0.1655], ["Si", 0.8333, 0.5, 0.1655], ["Si", 0.0, 0.8333, 0.1655], ["Si", 0.0, 0.3333, 0.1655], ["C", 1.0, 0.5, 0.1792], ["C", 0.1667, 0.8333, 0.1792], ["C", 0.0, 0.0, 0.1792], ["C", 0.1667, 0.3333, 0.1792], ["C", 0.3333, 0.6667, 0.1792], ["C", 0.3333, 0.1667, 0.1792], ["C", 0.5, 0.5, 0.1792], ["C", 0.6667, 0.8333, 0.1792], ["C", 0.5, 1.0, 0.1792], ["C", 0.6667, 0.3333, 0.1792], ["C", 0.8333, 0.6667, 0.1792], ["C", 0.8333, 0.1667, 0.1792], ["Si", 1.0, 0.5, 0.2207], ["Si", 0.1667, 0.8333, 0.2207], ["Si", 0.0, 0.0, 0.2207], ["Si", 0.1667, 0.3333, 0.2207], ["Si", 0.3333, 0.6667, 0.2207], ["Si", 0.3333, 0.1667, 0.2207], ["Si", 0.5, 0.5, 0.2207], ["Si", 0.6667, 0.8333, 0.2207], ["Si", 0.5, 1.0, 0.2207], ["Si", 0.6667, 0.3333, 0.2207], ["Si", 0.8333, 0.6667, 0.2207], ["Si", 0.8333, 0.1667, 0.2207], ["C", 0.1667, 0.6667, 0.2345], ["C", 0.3333, 0.0, 0.2345], ["C", 0.1667, 0.1667, 0.2345], ["C", 0.3333, 0.5, 0.2345], ["C", 0.5, 0.8333, 0.2345], ["C", 0.5, 0.3333, 0.2345], ["C", 0.6667, 0.6667, 0.2345], ["C", 0.8333, 0.0, 0.2345], ["C", 0.6667, 0.1667, 0.2345], ["C", 0.8333, 0.5, 0.2345], ["C", 0.0, 0.8333, 0.2345], ["C", 0.0, 0.3333, 0.2345], ["H", 0.1667, 0.6667, 0.258], ["H", 0.3333, 0.0, 0.258], ["H", 0.1667, 0.1667, 0.258], ["H", 0.3333, 0.5, 0.258], ["H", 0.5, 0.8333, 0.258], ["H", 0.5, 0.3333, 0.258], ["H", 0.6667, 0.6667, 0.258], ["H", 0.8333, 0.0, 0.258], ["H", 0.6667, 0.1667, 0.258], ["H", 0.8333, 0.5, 0.258], ["H", 0.0, 0.8333, 0.258], ["H", 0.0, 0.3333, 0.258], ["La", 0.7263, 0.5522, 0.7794], ["O", 0.8192, 0.1415, 0.9657], ["O", 0.315, 0.3311, 0.7294], ["O", 0.8109, 0.2936, 0.6926], ["O", 0.4294, 0.1497, 0.6976], ["O", 0.4111, 0.5101, 0.8594], ["O", 0.6606, 0.6881, 0.6886], ["Sc", 0.6665, 0.8042, 0.7231], ["O", 0.0001, 0.9998, 0.964], ["O", 0.7165, 0.5641, 0.8459], ["La", 0.3265, 0.4996, 0.9293], ["La", 0.5652, 0.9934, 0.8665], ["La", 0.477, 0.9677, 0.7262], ["O", 0.4832, 0.7771, 0.8419], ["O", 0.643, 0.7114, 0.8006], ["O", 0.9777, 0.6752, 0.7761], ["O", 0.1955, 0.8497, 0.9632], ["Sc", 0.3029, 0.5166, 0.7314], ["O", 0.2093, 0.6769, 0.8112], ["La", 0.2467, 0.276, 0.6729], ["O", 0.7696, 0.0708, 0.8321], ["La", 0.7552, 0.1427, 0.6575], ["O", 0.8394, 0.4668, 0.9063], ["O", 0.3077, 0.8885, 0.761], ["O", 0.3552, 0.8358, 0.9036], ["La", 0.7564, 0.4897, 0.6788], ["La", 0.4363, 0.76, 0.7899], ["O", 0.8393, 0.8375, 0.7446], ["La", 0.6147, 0.1543, 0.7998], ["O", 0.4986, 0.5013, 0.9638], ["La", 0.8506, 0.9562, 0.7915], ["La", 0.0736, 0.8358, 0.7395], ["O", 0.7172, 0.7712, 0.8842], ["O", 0.149, 0.3372, 0.6359], ["O", 0.3535, 0.1569, 0.9646], ["O", 0.6416, 0.8371, 0.9642], ["O", 0.799, 0.3939, 0.7995], ["Sc", 0.9043, 0.7723, 0.8681], ["O", 0.8269, 0.6663, 0.6372], ["La", 0.2404, 0.6141, 0.8591], ["O", 0.0045, 0.1527, 0.9044], ["O", 0.4089, 0.99, 0.8245], ["La", 0.9108, 0.3001, 0.9288], ["O", 0.0415, 0.6924, 0.8612], ["La", 0.0484, 0.4742, 0.7853], ["La", 0.0702, 0.6852, 0.9241], ["O", 0.03, 0.1131, 0.6956], ["O", 0.4637, 0.7296, 0.7361], ["O", 0.1357, 0.5036, 0.9063], ["Sc", 0.3469, 0.0025, 0.6609], ["O", 0.3238, 0.1574, 0.6372], ["O", 0.9558, 0.9138, 0.8362], ["O", 0.6698, 0.8432, 0.6369], ["O", 0.6162, 0.2356, 0.8545], ["La", 0.0061, 0.1653, 0.853], ["O", 0.0102, 0.8682, 0.9062], ["O", 0.491, 0.4939, 0.6375], ["O", 0.6716, 0.3111, 0.9645], ["O", 0.7025, 0.9813, 0.6993], ["O", 0.304, 0.8491, 0.6912], ["O", 0.3963, 0.3204, 0.9083], ["O", 0.6758, 0.3165, 0.6374], ["La", 0.8968, 0.8637, 0.6709], ["O", 0.3428, 0.677, 0.6364], ["O", 0.0024, 0.5002, 0.9632], ["O", 0.2926, 0.5038, 0.7767], ["O", 1.0, 0.2153, 0.7761], ["La", 0.8117, 0.917, 0.9265], ["O", 0.1669, 0.3266, 0.9617], ["Sc", 0.5994, 0.6752, 0.8468], ["La", 0.6475, 0.4554, 0.9323], ["O", 0.9845, 0.4901, 0.6372], ["O", 0.3264, 0.5304, 0.6861], ["La", 0.1659, 0.8768, 0.8139], ["La", 0.2407, 0.2529, 0.7832], ["Sc", 0.4999, 0.6563, 0.6601], ["O", 0.1036, 0.0022, 0.7771], ["O", 0.9975, 0.024, 0.635], ["La", 0.4418, 0.3139, 0.8584], ["O", 0.6599, 0.0057, 0.7652], ["O", 0.1756, 0.8408, 0.6378], ["O", 0.3388, 0.6776, 0.9633], ["O", 0.9697, 0.6959, 0.6936], ["La", 0.1846, 0.1012, 0.9293], ["La", 0.922, 0.1978, 0.7269], ["La", 0.1498, 0.6168, 0.6738], ["O", 0.827, 0.6573, 0.9614], ["La", 0.8458, 0.4403, 0.8533], ["O", 0.4904, 0.2733, 0.7742], ["La", 0.4744, 0.9301, 0.9444], ["Sc", 0.4796, 0.2958, 0.7312], ["O", 0.2275, 0.1961, 0.8333], ["O", 0.6649, 0.4689, 0.7285], ["O", 0.0945, 0.4599, 0.7293], ["O", 0.0444, 0.396, 0.8391], ["O", 0.5087, 0.0099, 0.6366], ["O", 0.6734, 0.0418, 0.9131]]}, "definitions": "The barrier for holes is the channel's valence edge less the insulator's, and that for electrons is the insulator's conduction edge less the channel's. By our own rule, the glass's valence edge passes over one filled level for every 20 anions, which in oxides usually puts it 0.2 to 0.7 eV under the highest, and with nitrogen can put it further. Its conduction edge passes over up to as many empty levels that are spread over fewer than ten atoms.", "notes_on_the_results": {"known_limit": "Against 12 measured cases on GaN and SiC, ten of this method's conduction edges were within about 0.8 eV, as often high as low. MgO's was about 3 eV too low, and that of an oxide of Al and Ti 1.5 eV too high. So a change in the barrier for electrons between insulators was no better than predicting none. "}, "run_times": ["r²SCAN and HSE06 on the channel's crystal (8 atoms): 8 s on 16 vCPUs (Intel Xeon).", "melt, quench and vibrations of the glass with PET-MAD, 6 runs (100 atoms): 1,864 to 2,225 s each on 4 vCPUs (AMD EPYC).", "r²SCAN relaxation of the glass in the DFT code, 6 runs (100 atoms): 293 to 573 s each on 16 vCPUs (AMD EPYC, Intel Xeon).", "levels of the glass in the DFT code, once with HSE06 and twice with dielectric-dependent PBE0, 6 runs (100 atoms): 297 to 589 s each on 16 vCPUs (AMD EPYC, Intel Xeon).", "melt and quench of the insulator on the channel with PET-MAD, 10 runs (265 atoms): 746 to 1,531 s each on 16 vCPUs (AMD EPYC, Intel Xeon).", "r²SCAN relaxation of the stack in the DFT code, 10 runs (361 atoms): 221 to 709 s each on 16 vCPUs (AMD EPYC, Intel Xeon)."]}